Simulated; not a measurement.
{"formula": "NpCl4", "space_group": "I4_1/amd", "property": "surface energy and band edges", "of": {"face": "(1 0 1)", "termination": "Cl, with Cl at 0.60 Å and 2 Cl at 0.98 Å beneath it as cut"}, "method": {"name": "r²SCAN+rVV10 on a slab, with HSE06 for the band edges that are marked so", "program": "dft", "known_error": "Magnets with a gap are untested, and on ten faces of other crystals ionisation energies were on average 0.8 eV too low in r²SCAN and 0.4 eV off in HSE06, and up to 1.7 and 1.1 too low."}, "notes": ["The slab was started in the crystal's magnetic order, and no other was tried at the face.", "Its f electrons can settle in other orbitals than the crystal's, which isn't checked directly. In our tests that moved a metal's surface energy by about 0.1 J/m², and made an oxide's far too high.", "The moments are sizes, for each element's outermost atoms, however deep those lie. Each is within a sphere whose radius is about 0.4 of its atom's shortest bond, so a change in that bond at the face changes the value by that alone.", "The cut breaks 4.3 Np–Cl (2.84 Å) bonds per nm², for the two new faces together.", "The slab's atoms weren't shaken in DFT, so any distortion that orders the orbitals at the face may have been missed. In our tests with a U on six faces whose ions have a choice of orbitals, shaking lowered two surface energies, by 12 and 23%.", "The slab is bare and stoichiometric. A learned potential (PET-OMat) chose its cut and starting positions, from which r²SCAN+rVV10 relaxed it, with its middle held. A reconstruction may have been missed.", "The remaining notes are on the crystal's structure and ground state.", "A partly filled 5f shell has several states in r²SCAN, and a calculation can end in one that is up to 0.1 eV per atom above the lowest, with another gap and another ranking of the magnetic orders.", "The ground state's moments on neptunium are the spins alone, without the orbital moments that spin–orbit coupling brings. The real moments on neptunium, and their order, may be quite different, or they may vanish.", "r²SCAN puts the filled 5f levels of neptunium too high and the empty ones too low, so the real gap may be much wider than r²SCAN's, as it was by 1.5 to 2 eV in our tests of three dioxides.", "r²SCAN+rVV10 can choose the wrong magnetic order, or give one to a crystal that really has none."], "caution": "Some of these results are doubtful; see the notes after them.", "values": {"surface_energy_J_per_m2": 0.17, "ionisation_energy_eV": 7.61, "electron_affinity_eV": 6.5, "ionisation_energy_hse06_eV": 8.53, "electron_affinity_hse06_eV": 5.93, "gap_at_face_eV": 1.11, "tensile_surface_stress_averaged_over_directions_N_per_m": 0.4, "outer_atoms_move_out_from_slab_middle_A": {"Cl": 0.59}, "moment_within_spheres_of_topmost_atoms_μB": {"Np": 2.8}, "their_moment_within_spheres_in_the_crystal_μB": {"Np": 2.87}}, "structure": {"origin_choice": 2, "cell": {"a": 8.283, "c": 7.454}, "sites": [["Np", "4a", 0, 0.75, 0.125], ["Cl", "16h", 0, 0.0622, 0.1974]], "relaxed_in": "r²SCAN+rVV10", "starting_structure": "a measured one from the Crystallography Open Database", "slab": {"atoms": 40, "thickness_A": 22.1, "surface_cell": {"a": 6.96, "b": 6.96, "gamma": 106.9}}}, "ground_state": {"method": "r²SCAN+rVV10", "program": "dft", "energy_above_hull_meV_per_atom": 0, "magnetic_order": "ferromagnetic", "kind_of_order_is_decided_in_this_method": false}, "notes_on_the_results": {"notes": ["Relaxing moves Cl atoms by up to 1.1 Å, so the values are of a face that has rearranged, and may no longer end as it was cut.", "The values leave out spin–orbit coupling, which takes the crystal's gap from 1.11 to 1.10 eV, and can move both band edges.", "The remaining notes are on the crystal's structure and ground state.", "A distortion to a lower symmetry strains the crystal by up to 0.3% and shifts atoms by up to 0.07 Å, which is averaged out in the structure that is given."]}, "run_times": {"this_property": ["The learned potential PET-OMat, first guess at the structure, which DFT may not use (20 atoms): 9 s on 4 vCPUs (AMD EPYC).", "The learned potential PET-OMat, screening and relaxations of candidate slabs, 4 runs: from 40 s (at most 96 atoms, 1 face) to 7.1 min (at most 200 atoms, 4 faces) on 16 vCPUs (AMD EPYC), summing to 13 min.", "r²SCAN+rVV10 relaxation in a fixed cell, unfinished (80 atoms, 4 k-points, spin-polarised, cell with vacuum): 6.7 h on 16 vCPUs (Intel Xeon).", "r²SCAN+rVV10 relaxation in a fixed cell, with its SCF unconverged (60 atoms, 4 k-points, spin-polarised, cell with vacuum): 24 min on 16 vCPUs (Intel Xeon).", "r²SCAN+rVV10 relaxation in a fixed cell, with its SCF unconverged (100 atoms, 4 k-points, spin-polarised, cell with vacuum): 26 min on 32 vCPUs (Intel Xeon).", "r²SCAN+rVV10 relaxation in a fixed cell, 2 runs (4 k-points, spin-polarised, cell with vacuum): 77 min (60 atoms, 7 steps) and 3.7 h (100 atoms, 5 steps) on 32 vCPUs (Intel Xeon).", "r²SCAN+rVV10 relaxation in a fixed cell, 2 runs (spin-polarised, cell with vacuum): 9.0 min (20 atoms, 9 k-points, 6 steps) and 37 min (40 atoms, 16 k-points, 7 steps) on 16 vCPUs (Intel Xeon).", "r²SCAN+rVV10 single point, with its SCF unconverged, 2 runs (60 atoms, spin-polarised, cell with vacuum): 24 min (4 k-points) and 39 min (9 k-points) on 16 vCPUs (Intel Xeon).", "r²SCAN+rVV10 single point, with its SCF unconverged (100 atoms, 9 k-points, spin-polarised, cell with vacuum): 39 min on 32 vCPUs (Intel Xeon).", "r²SCAN+rVV10 single point, 3 runs (spin-polarised, cell with vacuum): from 23 min (60 atoms, 4 k-points) to 1.9 h (100 atoms, 9 k-points) on 32 vCPUs (Intel Xeon), summing to 2.8 h.", "r²SCAN+rVV10 single point, 5 runs (spin-polarised): from 69 s (20 atoms, 9 k-points, cell with vacuum) to 43 min (40 atoms, 25 k-points, cell with vacuum) on 16 vCPUs, summing to 52 min.", "r²SCAN+rVV10 single point with band energies, with its SCF unconverged (100 atoms, 9 k-points, bands at 14 k-points, spin-polarised, cell with vacuum): 31 min on 32 vCPUs (Intel Xeon).", "r²SCAN+rVV10 single point with band energies (100 atoms, 9 k-points, bands at 14 k-points, spin-polarised, cell with vacuum): 2.0 h on 32 vCPUs (Intel Xeon).", "r²SCAN+rVV10 single point with band energies (10 atoms, 3×3×3 k-mesh, bands at 1 k-point, spin-polarised): 63 s on 4 vCPUs (Intel Xeon).", "r²SCAN+rVV10 single point with band energies (40 atoms, 25 k-points, bands at 13 k-points, spin-polarised, cell with vacuum): 37 min on 16 vCPUs (Intel Xeon).", "HSE06 single point with band energies, 2 runs (10 atoms, 3×3×3 k-mesh, bands at 3 k-points, spin-polarised): 3.0 to 3.3 min each on 16 vCPUs (Intel Xeon).", "PBEsol+U single point, 3 runs (10 atoms, 16 k-points, spin-polarised): 9 to 40 s each on 4 vCPUs (AMD EPYC), summing to 71 s.", "PBEsol+U search for the lowest filling of the orbitals (10 atoms, 16 k-points, spin-polarised, light settings): 67 s on 4 vCPUs (AMD EPYC).", "HSE06 single point, with its SCF unconverged, 2 runs (60 atoms, 4 k-points, spin-polarised, cell with vacuum): 33 to 52 min each on 32 vCPUs (Intel Xeon).", "HSE06 single point (20 atoms, 9 k-points, spin-polarised, cell with vacuum): 41 min on 16 vCPUs (Intel Xeon).", "Together these used 593 vCPU-hours.", "These runs were for 3 cuts of its faces together."]}}